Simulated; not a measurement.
{"formula": "ScNi8In3", "space_group": "P3m1", "property": "plasma frequency and Fermi velocity", "method": {"name": "r²SCAN", "program": "The DFT code and BoltzTraP2 26.3.1", "known_error": "In our tests on 28 metals, its plasma frequencies missed the measured ones by 13% in the median and were mostly too high, most of all in the magnets Fe and FeSn, at 1.7 and 2.6 times the measured."}, "notes": ["BoltzTraP2 interpolated the bands from 348 irreducible k-points. The sums over the Fermi surface are at 300 K, without spin–orbit coupling. The plasma frequency is Drude's, unscreened. All electrons are taken to have one mean free path λ, which isn't calculated. Correlations that make electrons heavier are left out.", "These are the figures of the magnetic order that is given, and can change much with that order."], "caution": "The crystal's structure or ground state is in some doubt; see the notes after the results.", "values": {"plasma_frequency_eV": 3.13, "rms_fermi_velocity_1e5_m_per_s": 2.55, "resistivity_times_mean_free_path_1e-16_ohm_m2": 14.6, "lowest_plasma_frequency_eV": 2.87, "highest_plasma_frequency_eV": 3.59, "resistivity_times_mean_free_path_along_best_axis_1e-16_ohm_m2": 12.0, "resistivity_times_mean_free_path_along_worst_axis_1e-16_ohm_m2": 16.5, "spin_polarisation_of_current_percent": 39}, "structure": {"cell": {"a": 4.873, "c": 7.859}, "sites": [["Sc", "1a", 0, 0, 0], ["Ni", "1b", "1/3", "2/3", 0.0688], ["Ni", "1b", "1/3", "2/3", 0.5717], ["Ni", "3d", 0.166, 0.834, 0.3175], ["Ni", "3d", 0.5007, 0.4993, 0.8201], ["In", "1a", 0, 0, 0.6289], ["In", "1c", "2/3", "1/3", 0.129], ["In", "1c", "2/3", "1/3", 0.5057]], "relaxed_in": "r²SCAN", "starting_structure": "a calculated one from the Alexandria database"}, "ground_state": {"method": "r²SCAN", "program": "dft", "energy_above_hull_meV_per_atom": 72, "magnetic_order": "ferromagnetic"}, "notes_on_the_results": {"notes": ["The plasma frequency is 2.87 eV in the ab plane and 3.59 along c, with a root mean square of 3.13.", "The resistivity times λ is 16.5 × 10⁻¹⁶ Ω m² in the ab plane and 12.0 along c, with a harmonic mean of 14.6.", "The mean plasma frequency is 2.61 eV for the majority spin and 1.73 eV for the minority spin, which add in squares. In these sums the two spins have 0.25 and 0.53 states per eV and atom, with root-mean-square velocities of 3.74 and 1.71 × 10⁵ m/s. With one relaxation time, the current's spin polarisation is 39%, in favour of the majority spin.", "The remaining notes are on the crystal's structure and ground state.", "DFT often gives a metal weak moments that the real one lacks, so this one's may not be real."]}, "run_times": {"this_property": ["r²SCAN single point with band energies, 5 runs (12 atoms, 700 k-points, spin-polarised): from 48 s (bands at 54 k-points) to 2.0 min (bands at 320 k-points) on 16 vCPUs (Intel Xeon), summing to 7.1 min.", "BoltzTraP2, band interpolation and Boltzmann transport, 3 runs (12 atoms): from 5 s (21 bands, 54 irreducible k-points) to 7 s (22 bands, 348 irreducible k-points) on 4 vCPUs (AMD EPYC), summing to 18 s.", "Together these used 1.9 vCPU-hours."]}}